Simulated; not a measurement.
{"formula": "VWSe2S2", "space_group": "P-6m2", "property": "a calculation that gave no result", "of": {"calculation": "a fit to the energies of spin orders", "settings": {"transition": "Curie"}}, "method": {"name": "a fit to the energies of spin orders, for the crystal as relaxed in r²SCAN+rVV10", "program": "The DFT code for the ground state"}, "notes": ["The remaining notes are on the crystal's structure and ground state.", "r²SCAN+rVV10 can choose the wrong magnetic order, or give one to a crystal that really has none."], "caution": "The crystal's structure or ground state is in some doubt; see the notes after the results.", "structure": {"cell": {"a": 3.238, "c": 12.707}, "sites": [["V", "1a", 0, 0, 0], ["W", "1d", "1/3", "2/3", 0.5], ["Se", "2h", "1/3", "2/3", 0.1265], ["S", "2g", 0, 0, 0.3788]], "relaxed_in": "r²SCAN+rVV10", "starting_structure": "a calculated one, made by putting other elements into a structure from the Materials Project or the Crystallography Open Database and relaxing it with the learned potential PET-OMat"}, "ground_state": {"method": "r²SCAN+rVV10", "program": "dft", "energy_above_hull_meV_per_atom": 21, "magnetic_order": "ferromagnetic", "kind_of_order_is_decided_in_this_method": false}, "notes_on_the_results": {"notes": ["The calculation in r²SCAN+rVV10 gave no ordering temperature. The couplings were to be fitted to the energies of collinear orders. 14 runs were made, in cells of up to 24 atoms, of which 6 are left out, for moments that changed their sizes or directions. The k-meshes have 80 to 288 points. That leaves too few to fix the couplings, so there are no values. Spins that turn over or change size with their order don't follow a Heisenberg model.", "The remaining notes are on the crystal's structure and ground state.", "The magnetic order is undecided, since the lowest states are too close to rank with confidence.", "The V ions lie on a symmetry axis and, by a rough count from the net moment, may have their d level partly filled, and no run started from a Jahn–Teller distortion that alternates from ion to ion. So r²SCAN+rVV10 could have missed a gap that needs such a distortion, or an order of the orbitals or charges.", "Calculated moments can open a gap as narrow as this crystal's in one that is really a metal, as r²SCAN's do in TaSe₂, though a real gap may also be wider."]}, "run_times": {"this_calculation": ["r²SCAN+rVV10 single point, 18 runs (spin-polarised): from 12 s (12 atoms, 288 k-points) to 52 s (24 atoms, 96 k-points) on 16 vCPUs (AMD EPYC), summing to 8.9 min."]}}